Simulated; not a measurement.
{"formula": "YFe3Ge2", "space_group": "C2/m", "property": "plasma frequency and Fermi velocity", "method": {"name": "r²SCAN", "program": "The DFT code and BoltzTraP2 26.3.1", "known_error": "In our tests on 28 metals, its plasma frequencies missed the measured ones by 13% in the median and were mostly too high, most of all in the magnets Fe and FeSn, at 1.7 and 2.6 times the measured."}, "notes": ["BoltzTraP2 interpolated the bands from 2220 irreducible k-points. The sums over the Fermi surface are at 300 K, without spin–orbit coupling. The plasma frequency is Drude's, unscreened. All electrons are taken to have one mean free path λ, which isn't calculated. Correlations that make electrons heavier are left out.", "These are the figures of the magnetic order that is given, and can change much with that order.", "The remaining notes are on the crystal's structure and ground state.", "r²SCAN puts the magnetic metals Cr, Fe and Co too low in energy beside many of their compounds, so one that has been made can seem unstable, most of all where that element is among its competing phases.", "r²SCAN can give a metal moments that are too large, or that the real one lacks, and can choose the wrong order."], "values": {"plasma_frequency_eV": 3.21, "rms_fermi_velocity_1e5_m_per_s": 4.17, "resistivity_times_mean_free_path_1e-16_ohm_m2": 22.0, "lowest_plasma_frequency_eV": 2.96, "highest_plasma_frequency_eV": 3.43, "resistivity_times_mean_free_path_along_best_axis_1e-16_ohm_m2": 18.7, "resistivity_times_mean_free_path_along_worst_axis_1e-16_ohm_m2": 26.6, "spin_polarisation_of_current_percent": 52}, "structure": {"cell": {"a": 13.495, "b": 4.022, "c": 7.773, "beta": 115.02}, "sites": [["Y", "4i", 0.1542, 0, 0.0669], ["Fe", "4i", 0.0386, 0, 0.3728], ["Fe", "4i", 0.3137, 0, 0.5309], ["Fe", "4i", 0.4227, 0, 0.3471], ["Ge", "4i", 0.1871, 0, 0.6978], ["Ge", "4i", 0.4759, 0, 0.832]], "relaxed_in": "r²SCAN", "starting_structure": "a calculated one from the Alexandria database"}, "ground_state": {"method": "r²SCAN", "program": "dft", "energy_above_hull_meV_per_atom": 22, "magnetic_order": "ferromagnetic"}, "notes_on_the_results": {"notes": ["The plasma frequency is 3.43 eV along b, 3.23 at 9° from c and 2.96 at 9° from the normal to the bc plane, with a root mean square of 3.21.", "The resistivity times λ is 18.7 × 10⁻¹⁶ Ω m² along b, 22.1 at 2° from c and 26.6 at 2° from the normal to the bc plane, with a harmonic mean of 22.0.", "The mean plasma frequency is 2.80 eV for the majority spin and 1.58 eV for the minority spin, which add in squares. In these sums the two spins have 0.18 and 0.18 states per eV and atom, with root-mean-square velocities of 5.11 and 2.92 × 10⁵ m/s. With one relaxation time, the current's spin polarisation is 52%, in favour of the majority spin."]}, "run_times": {"this_property": ["r²SCAN single point with band energies, 12 runs (12 atoms, 576 k-points, spin-polarised): from 37 s (bands at 423 k-points) to 1.7 min (bands at 320 k-points) on 16 vCPUs, summing to 15 min.", "BoltzTraP2, band interpolation and Boltzmann transport, 4 runs (12 atoms, 14 bands): from 5 s (124 irreducible k-points) to 24 s (2,220 irreducible k-points) on 4 vCPUs, summing to 44 s.", "Together these used 4.1 vCPU-hours."]}}